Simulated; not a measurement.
{"formula": "ScPd5Se", "space_group": "P4/mmm", "property": "electric field gradients and quadrupole couplings", "method": {"name": "r²SCAN", "program": "dft", "known_error": "In our tests on 74 crystals, 83 quadrupole couplings of various elements lay typically 10% from the measured ones, and within 25% four times in five, though small ones can be far off."}, "notes": ["The gradients are for atoms at rest. Vzz is the tensor's principal value of largest size. A coupling is the size of eQVzz/h, for the isotope's tabulated quadrupole moment Q (Stone, IAEA, INDC(NDS)-0833, 2021). A site's number counts its element's sites in the structure's order."], "caution": "Some of these results are doubtful; see the notes after them.", "values": {"sites": {"Sc": {"Vzz_1e21_V_per_m2": 0.02}, "Pd1": {"Vzz_1e21_V_per_m2": null}, "Pd2": {"Vzz_1e21_V_per_m2": null}, "Se": {"Vzz_1e21_V_per_m2": 7.01, "asymmetry": 0.0}}}, "structure": {"cell": {"a": 4.028, "c": 7.091}, "sites": [["Sc", "1a", 0, 0, 0], ["Pd", "1c", 0.5, 0.5, 0], ["Pd", "4i", 0, 0.5, 0.2745], ["Se", "1d", 0.5, 0.5, 0.5]], "relaxed_in": "r²SCAN", "starting_structure": "a calculated one from the Open Quantum Materials Database"}, "ground_state": {"method": "r²SCAN", "program": "dft", "energy_above_hull_meV_per_atom": 30, "magnetic_order": "none"}, "notes_on_the_results": {"notes": ["In 10²¹ V/m², Vzz comes out as −4.12 (asymmetry 0.00) at Pd1 and +2.58 (asymmetry 0.46) at Pd2. That isn't given as a value, since it's what is left of large parts that cancel, on which our codes have disagreed.", "At Sc, a coarser mesh of k-points changes the gradient by 44%.", "At Se, a coarser mesh of k-points may change the gradient by up to a quarter, or by 0.04 × 10²¹ V/m² where it is small.", "At Sc the asymmetry comes out as 0.00, with Vzz along c, and 45Sc's coupling and highest NQR line as 0.103 and 0.022 MHz. Only Vzz is given as a value, and it shows only that the gradient is near zero, since in a metal so small a one may be mostly the k-mesh's noise."]}, "run_times": {"this_property": ["r²SCAN single point with electric field gradients (7 atoms, 3,200 k-points): 11 s on 16 vCPUs (AMD EPYC).", "r²SCAN single point with electric field gradients (7 atoms, 1,536 k-points): 24 s on 4 vCPUs (AMD EPYC).", "Together these used 4.5 vCPU-minutes."]}}